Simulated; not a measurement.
{"formula": "AgAu5", "space_group": "Cm", "property": "Mössbauer parameters", "of": {"nucleus": "197Au"}, "method": {"name": "r²SCAN", "program": "dft", "known_error": "Those of linear gold(I) were 11 to 38% too small, and those of square-planar gold(III) up to 1.9 mm/s off, most of all where the measured one is near zero."}, "notes": ["Spin–orbit coupling is left out, which can move the gradients at and beside Au. In our tests it moved some heavy elements' by next to nothing, and Bi's in Bi₂Se₃ by over half."], "caution": "Some of these results are doubtful; see the notes after them.", "structure": {"cell": {"a": 10.939, "b": 2.847, "c": 7.028, "beta": 106.04}, "sites": [["Ag", "2a", 0, 0, 0], ["Au", "2a", 0.057, 0, 0.6187], ["Au", "2a", 0.3329, 0, 0.6687], ["Au", "2a", 0.3916, 0, 0.2825], ["Au", "2a", 0.6645, 0, 0.3313], ["Au", "2a", 0.7251, 0, 0.9513]], "relaxed_in": "r²SCAN", "starting_structure": "a calculated one from the Alexandria database"}, "values": {"sites": {"Au1": {"isomer_shift_mm_per_s": null, "quadrupole_splitting_mm_per_s": 0.33, "Vzz_1e21_V_per_m2": 2.81, "asymmetry": 0.77, "Vzz_axis": "at 90° to its shortest bond (to Au)"}, "Au2": {"isomer_shift_mm_per_s": null, "quadrupole_splitting_mm_per_s": 0.42, "Vzz_1e21_V_per_m2": 3.88, "asymmetry": 0.44, "Vzz_axis": "at 90° to its shortest bond (to Au)"}, "Au3": {"isomer_shift_mm_per_s": null, "quadrupole_splitting_mm_per_s": 0.49, "Vzz_1e21_V_per_m2": 4.66, "asymmetry": 0.02, "Vzz_axis": "at 90° to its shortest bond (to Au)"}, "Au4": {"isomer_shift_mm_per_s": null, "quadrupole_splitting_mm_per_s": 0.33, "Vzz_1e21_V_per_m2": 3.07, "asymmetry": 0.23, "Vzz_axis": "at 90° to its shortest bond (to Au)"}, "Au5": {"isomer_shift_mm_per_s": null, "quadrupole_splitting_mm_per_s": 0.62, "Vzz_1e21_V_per_m2": 5.8, "asymmetry": 0.1, "Vzz_axis": "at 90° to its shortest bond (to Au)"}}}, "ground_state": {"method": "r²SCAN", "program": "dft", "energy_above_hull_meV_per_atom": 15, "magnetic_order": "none"}, "notes_on_the_results": {"notes": ["The parameters are for atoms at rest. Velocities are for the γ ray of 77.3 keV. The splitting has the sign of eQVzz, for the ground level's tabulated quadrupole moment Q of +547 mb (Stone, IAEA, INDC(NDS)-0833, 2021). A site's number counts its element's sites in the structure's order.", "At Au1 the isomer shift comes out as −0.71 mm/s.", "At Au1, a coarser mesh of k-points changes the quadrupole splitting by 0.04 mm/s.", "At Au2 the isomer shift comes out as −0.36 mm/s.", "At Au2, a coarser mesh of k-points changes the quadrupole splitting by 0.04 mm/s.", "At Au3 the isomer shift comes out as −0.51 mm/s.", "At Au3, a coarser mesh of k-points changes the quadrupole splitting by 0.04 mm/s.", "At Au4 the isomer shift comes out as −0.35 mm/s.", "At Au4, a coarser mesh of k-points changes the quadrupole splitting by 0.03 mm/s.", "At Au5 the isomer shift comes out as −0.38 mm/s.", "At Au5, a coarser mesh of k-points changes the quadrupole splitting by 0.04 mm/s.", "By Löwdin's projections in the DFT code, Au2's d orbitals hold 9.79 electrons, and dxy + dx²−y² − (dxz + dyz)/2 − dz² is −0.01, with z along the axis of Vzz; Au3's d orbitals hold 9.78 electrons, and dxy + dx²−y² − (dxz + dyz)/2 − dz² is −0.01, with z along the axis of Vzz; Au5's d orbitals hold 9.78 electrons, and dxy + dx²−y² − (dxz + dyz)/2 − dz² is −0.01, with z along the axis of Vzz. These counts move charge from anions to cations, so they compare only between sites with like neighbours, and to about 0.03 electron. A positive imbalance makes Vzz more positive, but uneven p orbitals, which aren't counted, often outweigh it.", "The isomer shift is against a source in Pt, from the density at the nucleus by a straight line that is fitted to the measured shifts of 12 sites. It misses those by nearly a fifth of their range, so the shift isn't given as a value."]}, "run_times": {"this_property": ["r²SCAN single point with electric field gradients (6 atoms, 3,840 k-points): 45 s on 16 vCPUs (Intel Xeon).", "r²SCAN single point with electric field gradients on a coarser k-mesh as a check (6 atoms, 2,100 k-points): 3.6 min on 4 vCPUs (Intel Xeon).", "r²SCAN single point (6 atoms, 972 k-points): 82 s on 4 vCPUs (AMD EPYC).", "Together these used 32 vCPU-minutes."]}}